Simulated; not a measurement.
{"formula": "KF5", "space_group": "P-1", "property": "magnetic ground state among collinear orders", "method": {"name": "r²SCAN", "program": "dft", "known_error": "On insulators without a U in our tests, it told rightly whether a magnet has a net moment or is an antiferromagnet in 124 of 135, missed measured ordered moments by 0.4 μB on average, and gave an order to 9 of 22 that really have none. Its competing phases and elements may have used any of our builds. Put on one zero, their energies agreed within 0.13 meV per atom in nine of ten, but about one magnetic run in fifty ended in another state."}, "notes": ["DFT overbinds the F₃⁻ ion. In our test of the free ion, F⁻ and F₂ bind by 1.03 eV in CCSD(T), but by 1.76 in r²SCAN and 1.24 in HSE06. So a crystal that holds it can seem more stable than it is, by about that difference for each ion. In our tests on three salts of Br₃⁻ and I₃⁻, which are measured from the solid halogens, r²SCAN and HSE06 differed by under 0.1 eV, against 0.6 to 0.7 for those of F₃⁻.", "The gap of a halide in r²SCAN is typically 25 to 35% too narrow, by our tests."], "values": {"magnetic_order": "none", "kind_of_order_is_decided_in_this_method": true, "net_moment_μB_per_formula_unit": 0.0}, "structure": {"cell": {"a": 5.546, "b": 5.828, "c": 6.36, "alpha": 91.47, "beta": 97.33, "gamma": 112.06}, "sites": [["K", "2i", 0.207, 0.3014, 0.2379], ["F", "2i", 0.0297, 0.2631, 0.7996], ["F", "2i", 0.2182, 0.8423, 0.0702], ["F", "2i", 0.2852, 0.7399, 0.6183], ["F", "2i", 0.2871, 0.9915, 0.6182], ["F", "2i", 0.3057, 0.3739, 0.6547]], "relaxed_in": "r²SCAN", "starting_structure": "a calculated one from the Materials Project"}, "ground_state": {"method": "r²SCAN", "program": "dft", "energy_above_hull_meV_per_atom": 32}, "notes_on_the_results": {"notes": ["The crystal's relaxation began in space group I4_1/a with 12 atoms in the primitive cell, and didn't keep that symmetry.", "No moments survive from a start with parallel spins."]}}